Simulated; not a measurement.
{"formula": "Tl4TeBrF", "space_group": "P2_1/m", "property": "orbital make-up of the electronic states", "method": {"name": "r²SCAN+rVV10, with Löwdin's projections of the states", "program": "our DFT code", "known_error": "In our tests on 61 crystals, our DFT code and VASP agreed within 0.05 eV on a centre and 1 point on a share nine times in ten, but another choice of orbitals often changes a share by 10 to 60% of itself, and typically moves a centre by 0.1 eV, or by 0.3 for an early metal's d and 0.7 for a metal's p."}, "notes": ["Our DFT code projects the states on free atoms' orbitals, made orthogonal by Löwdin's method, and our own script averages over energy, so counts and shares are approximate.", "A shell's centre is the mean energy of the middle 80% of its filled states, over all its element's atoms, and its marks are the means around their 10% and 90% points. Its count includes its share of the bonds, so a formally empty shell has one too.", "What a shell has below the lowest energy that is counted, as in the 2s bands of N, O and F, is left out, so its count can be short.", "Energies are from the valence-band top, and states are counted down to −12 eV, or −17 for Tl 6s and Te 5s. A shell may have gaps between its marks, so its centre is a mean and needn't be a level. Weight in a distant band can pull a mark far out, and the centre too.", "The shares of the highest filled and the lowest empty state are means over any states that are degenerate with them. Those within 0.3 eV can differ, since a flatter band nearby can outweigh that state.", "The rest of the states lies in shells that aren't named, such as most elements' outer s, or in no orbital, as between the atoms.", "These states are calculated without spin–orbit coupling, which would split Br 4p, Te 5p and Tl 6p.", "The remaining notes are on the crystal's structure and ground state.", "Without spin–orbit coupling, a narrow gap in r²SCAN+rVV10 of a compound of Sb, Te, Hg or Tl can be too wide as well as too narrow.", "With spin–orbit coupling a gap in r²SCAN+rVV10 is usually too narrow, so it needn't be nearer the real one than the gap without."], "structure": {"cell": {"a": 6.901, "b": 7.051, "c": 9.508, "beta": 111.35}, "sites": [["Tl", "2e", 0.1269, 0.25, 0.4271], ["Tl", "2e", 0.1161, 0.25, 0.8798], ["Tl", "4f", 0.4265, 0.0139, 0.2374], ["Te", "2e", 0.7489, 0.25, 0.5448], ["Br", "2e", 0.762, 0.25, 0.0832], ["F", "2e", 0.3245, 0.25, 0.7178]], "relaxed_in": "r²SCAN+rVV10", "starting_structure": "a calculated one from the Alexandria database"}, "values": {"filled_shells": {"Tl 6s": {"electrons_per_atom": 1.8, "centre_eV": -4.82, "lower_mark_eV": -6.8, "upper_mark_eV": -1.4}, "Tl 6p": {"electrons_per_atom": 0.9, "centre_eV": -3.66, "lower_mark_eV": -8.9, "upper_mark_eV": -0.9}, "Te 5s": {"electrons_per_atom": 1.7, "centre_eV": -10.29, "lower_mark_eV": -11.6, "upper_mark_eV": -7.3}, "Te 5p": {"electrons_per_atom": 4.3, "centre_eV": -1.57, "lower_mark_eV": -4.9, "upper_mark_eV": -0.5}, "Br 4p": {"electrons_per_atom": 5.4, "centre_eV": -2.75, "lower_mark_eV": -4.3, "upper_mark_eV": -1.9}, "F 2p": {"electrons_per_atom": 5.6, "centre_eV": -4.99, "lower_mark_eV": -6.5, "upper_mark_eV": -3.3}}, "shares_within_0.3_eV_of_the_valence_band_top_percent": {"Te 5p": 51, "Tl 6s": 25, "Tl 6p": 16, "Br 4p": 6, "F 2p": 1, "the rest": 1}, "shares_within_0.3_eV_of_the_conduction_band_bottom_percent": {"Tl 6p": 80, "Tl 6s": 5, "Te 5s": 3, "F 2p": 2, "Te 5p": 2, "Br 4p": 2, "the rest": 8}, "shares_of_the_highest_filled_state_percent": {"Te 5p": 48, "Tl 6s": 27, "Tl 6p": 15, "Br 4p": 9, "the rest": 1}, "shares_of_the_lowest_empty_state_percent": {"Tl 6p": 83, "Tl 6s": 4, "F 2p": 1, "Te 5p": 1, "Br 4p": 1, "Te 5s": 1, "the rest": 8}}, "ground_state": {"method": "r²SCAN+rVV10", "program": "our DFT code", "energy_above_hull_meV_per_atom": 44, "magnetic_order": "none"}, "run_times": {"this_property": ["Our DFT code, r²SCAN+rVV10 single point with density of states (14 atoms, 48 k-points, 504-point k-mesh for the density of states): 63 s on 16 vCPUs (Intel Xeon)."]}}